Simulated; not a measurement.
{"formula": "Ba2NF", "space_group": "R-3m", "property": "pair of antisites", "of": {"defect": "F and N on each other's sites", "charge": 0}, "method": {"name": "r²SCAN supercell, relaxed in a fixed cell", "program": "dft", "known_error": "It wasn't checked against measurement; in our tests larger cells changed it by up to 0.52 eV, and may change it by more where the two atoms aren't neighbours or leave their sites."}, "notes": ["Two nearby atoms of unlike elements, from among F and N, were exchanged in a supercell of 64 atoms that repeats every 11.4 Å, and all atoms were relaxed in the fixed cell.", "Only the neutral defect was calculated, though in a crystal with a gap a charged one may cost less.", "The remaining notes are on the crystal's structure and ground state.", "The gap in r²SCAN is typically 20 to 30% too narrow, by our tests."], "caution": "Some of these results are doubtful; see the notes after them.", "values": {"energy_to_exchange_two_nearby_atoms_eV": 0.85}, "structure": {"cell": {"a": 3.995, "c": 19.917}, "sites": [["Ba", "6c", 0, 0, 0.2578], ["N", "3a", 0, 0, 0], ["F", "3b", 0, 0, 0.5]], "relaxed_in": "r²SCAN", "starting_structure": "a calculated one from the Materials Project"}, "ground_state": {"method": "r²SCAN", "program": "dft", "energy_above_hull_meV_per_atom": 0, "magnetic_order": "none"}, "notes_on_the_results": {"notes": ["The pair is F–N (4.04 Å), whose exchange takes 0.85 eV.", "The mean distance to the atoms that were nearest to each site goes from 2.94 to 2.83 Å with N on F's site (6 Ba, which end at 2.58 to 3.10 Å) and from 2.75 to 2.89 Å with F on N's site (6 Ba). Those atoms are each site's nearest before the swap, and needn't be so afterwards.", "The crystal's gap in r²SCAN is 1.20 eV, and the swap leaves 4.0 electrons in it, about 0.3 eV above the valence band.", "A learned potential (PET-OMat) gave DFT its first guess, and found no other low minimum by pushing the atoms around this pair, leaving aside any in which it goes back. The relaxation kept any symmetry that the pair has, which may be all that stops its atoms from going back.", "The remaining notes are on the crystal's structure and ground state.", "Learned potentials relaxed some other structures of this formula and put them higher, and DFT didn't calculate them, so one may still be lower."]}, "run_times": {"this_property": ["The learned potential PET-OMat, relaxations of a supercell with an antisite pair (64 atoms, 1 defect position): 31 s on 16 vCPUs (AMD EPYC).", "r²SCAN relaxation in a fixed cell, 2 runs (64 atoms, 4 k-points): 24 s (5 steps) and 29 s (6 steps) on 16 vCPUs (AMD EPYC).", "r²SCAN single point, 3 runs (64 atoms): from 22 s (4 k-points, spin-polarised) to 53 s (3×3×3 k-mesh) on 16 vCPUs (AMD EPYC), summing to 99 s.", "r²SCAN single point (4 atoms, 432 k-points): 8 s on 4 vCPUs (AMD EPYC).", "r²SCAN single point (4 atoms, 64 k-points): 3 s on 4 vCPUs (Intel Xeon 6975P-C).", "Together these used 50 vCPU-minutes.", "Its runs, timed or not, include those on the perfect crystal."]}}